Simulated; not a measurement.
{"formula": "GeSe", "space_group": "Pnma", "property": "the electronic and static permittivities, Born charges and optical vibrations at Γ", "method": {"name": "the dielectric response, starting from the crystal as relaxed in PBEsol", "program": "our DFT code", "run_in": "PBEsol", "as_run": ["Our DFT code calculated the response to a field and the vibrations at Γ by perturbation theory in PBEsol, for the relaxed crystal."], "by_quantity": ["birefringence: PBEsol, of the electrons alone, at long wavelengths; in size", "refractive index: PBEsol, of the electrons alone, at long wavelengths"], "in_general": "Perturbation theory gives the electronic permittivity and, except in most magnets, the Born charges. Where it can't take the ground state's functional, another stands in. Harmonic vibrations give the ions' part. Against measurements, r²SCAN's electronic permittivity was typically 5% off (HSE06's 2%), at worst 31% high or 66% low, and the top frequency 3%. Across 120 crystals, r²SCAN's static permittivity was typically 4% off below 20, and 21% above. Our DFT code gives the electrons' response and force constants. A repeat uses VASP. Our own scripts take slopes where runs give only forces or Berry phases, impose symmetry and sum rules, find the modes, and apply Gonze and Lee's formulas.", "caveats": ["In our tests r²SCAN's ε∞ was 7% above measurement in GaAs, but 29% in Cu₂O, whose band edge has d states."]}, "notes": ["Our DFT code calculated the response to a field and the vibrations at Γ by perturbation theory in PBEsol, for the relaxed crystal."], "caution": "Some of these results are doubtful; see the notes after them.", "values": {"electronic_permittivity": 20.89, "static_permittivity": 35.5, "refractive_index": 4.571, "birefringence": 0.261, "lowest_optical_vibration_at_Γ_in_cm⁻¹": 34, "highest_vibration_at_Γ_without_the_longitudinal_shift_in_cm⁻¹": 213, "highest_vibration_at_Γ_with_the_longitudinal_shift_in_cm⁻¹": 213}, "structure": {"cell": {"a": 10.7, "b": 3.85, "c": 4.279}, "sites": [["Ge", "4c", 0.1188, 0.25, 0.1079], ["Se", "4c", 0.3556, 0.25, 1.0057]], "relaxed_in": "PBEsol", "starting_structure": "a measured one from the Crystallography Open Database"}, "notes_on_the_results": {"notes": ["Electronic permittivity ε∞, with the ions held: 20.18 along a, 22.45 along b and 20.04 along c, with a mean of 20.89. Well below the gap and above the vibrations, the mean gives a refractive index of 4.571, and the birefringence is 0.261. Light that passes straight through the layers has indices of 4.477 and 4.739, which differ by 0.261. In PBEsol, whose gaps are usually too narrow, the least direct gap is only 0.73 eV, so the index and the figures that follow from it may be too large. In our tests r²SCAN's ε∞ was 7% above measurement in GaAs, but 29% in Cu₂O, whose band edge has d states.", "Born charges in e, as means over directions: Ge +3.29 (principal values +2.63, +3.50 and +3.74), Se −3.29 (principal values −3.75, −3.74 and −2.37).", "Static permittivity, with the ions free and the cell held: 33.3 along a, 43.1 along b and 30.0 along c, with a mean of 35.5. For a field straight across the layers it is 33.3. Of the 14.6 that the ions add to the mean, 6.88 comes from the vibration at 142 cm⁻¹ (kinetic energy 52% Ge and 48% Se), 3.35 from that at 163 cm⁻¹ (51% Se and 49% Ge) and 1.62 from that at 173 cm⁻¹ (58% Se and 42% Ge). The lowest vibration that adds 0.1 or more is at 76 cm⁻¹ (60% Ge and 40% Se), and adds 0.76. The polar vibrations' mean frequency, weighted by what each adds and taken over inverse squares, is 137 cm⁻¹.", "Optical vibrations at Γ, without the longitudinal shift, run from 34 to 213 cm⁻¹, and number 21. The lowest one's kinetic energy is 51% Ge and 49% Se, and the highest one's 51% Se and 49% Ge. With the field that a long polar wave brings, the polar vibrations reach 209 cm⁻¹ at most, so the highest frequency is still the 213 of one that isn't polar."], "on_the_method": {"caveats": ["In PBEsol, whose gaps are usually too narrow, the least direct gap is only 0.73 eV, so the index and the figures that follow from it may be too large."]}}, "run_times": {"this_calculation": ["Our DFT code, PBEsol DFPT Γ-point phonons, permittivity and Born charges with their ground state (8 atoms, 240 k-points, 2,880-point k-mesh for the field's response in a reduced basis): 8.8 min on 16 vCPUs (AMD EPYC)."]}}